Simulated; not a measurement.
{"formula": "Eu5O4(SeO3)2Br3", "space_group": "C2/m", "property": "electric field gradients and quadrupole couplings", "method": {"name": "r²SCAN", "program": "dft", "known_error": "In our tests on 74 crystals, none a known magnet or with a U, 83 quadrupole couplings lay typically 10% from the measured ones, but small ones can be far off, and in four salts with nearly degenerate d orbitals Fe's Mössbauer splittings were mostly 1.6 to 3 times too large."}, "notes": ["The gradients are for atoms at rest. Vzz is the tensor's principal value of largest size. A coupling is the size of eQVzz/h, for the isotope's tabulated quadrupole moment Q (Stone, IAEA, INDC(NDS)-0833, 2021). A site's number counts its element's sites in the structure's order.", "Spin–orbit coupling is left out, which can move the gradients at and beside Eu. In our tests it moved some heavy elements' by next to nothing, and Bi's in Bi₂Se₃ by over half.", "The gradients are those of the magnetic state, whose order, uneven filling of the orbitals or slight distortion can give a site a gradient or an asymmetry that the structure's symmetry forbids. Where it makes a site's atoms differ, the largest is given. An NQR line leaves out the hyperfine field of that order, which would split it.", "The remaining notes are on the crystal's structure and ground state.", "r²SCAN puts Eu's filled 4f levels too high, which narrows the gap of a compound of divalent Eu or closes it, and its volume can be 5% too small. It also binds trivalent Eu too weakly, by about 0.6 eV for each Eu atom beyond its usual error, in our test against measurement.", "Beside the open 4f shell of trivalent Ce, Eu or Yb, the gap in r²SCAN usually opens at the 4f levels, and was 4 to 8 times too narrow in our tests on five oxides.", "r²SCAN can choose the wrong magnetic order, or give one to a crystal that really has none."], "caution": "Some of these results are doubtful; see the notes after them.", "values": {"sites": {"Eu1": {"Vzz_1e21_V_per_m2": null}, "Eu2": {"Vzz_1e21_V_per_m2": null}, "Eu3": {"Vzz_1e21_V_per_m2": null}, "Se": {"Vzz_1e21_V_per_m2": -36.1, "asymmetry": 0.12}, "Br1": {"Vzz_1e21_V_per_m2": 8.89, "asymmetry": 0.57, "Vzz_axis": "towards a neighbouring Eu", "isotope": "79Br", "quadrupole_coupling_size_MHz": 66.3, "highest_NQR_line_MHz": 34.9}, "Br2": {"Vzz_1e21_V_per_m2": -2.76, "asymmetry": 0.85, "Vzz_axis": "at 71° to its shortest bond (to Eu)", "isotope": "79Br", "quadrupole_coupling_size_MHz": 20.6, "highest_NQR_line_MHz": 11.5}, "O1": {"Vzz_1e21_V_per_m2": 13.4, "asymmetry": 0.21, "isotope": "17O", "quadrupole_coupling_size_MHz": 8.33, "highest_NQR_line_MHz": 2.48}, "O2": {"Vzz_1e21_V_per_m2": 13.3, "asymmetry": 0.11, "isotope": "17O", "quadrupole_coupling_size_MHz": 8.25, "highest_NQR_line_MHz": 2.47}, "O3": {"Vzz_1e21_V_per_m2": -1.81, "asymmetry": 0.95, "isotope": "17O", "quadrupole_coupling_size_MHz": 1.12, "highest_NQR_line_MHz": 0.3}}}, "structure": {"cell": {"a": 12.617, "b": 5.471, "c": 10.183, "beta": 87.46}, "sites": [["Eu", "2a", 0, 0, 0], ["Eu", "4i", 0.2943, 0, 0.8949], ["Eu", "4i", 0.3889, 0, 0.2342], ["Se", "4i", 0.0805, 0, 0.3015], ["Br", "2d", 0, 0.5, 0.5], ["Br", "4i", 0.182, 0, 0.6336], ["O", "4i", 0.2086, 0, 0.2516], ["O", "8j", 0.0433, 0.2381, 0.2003], ["O", "8j", 0.1471, 0.2524, 0.9423]], "relaxed_in": "r²SCAN", "starting_structure": "a guess, made by putting other elements into another crystal's structure, and relaxing or resizing it with learned potentials"}, "ground_state": {"method": "r²SCAN", "program": "dft", "energy_above_hull_meV_per_atom": 0, "magnetic_order": "ferromagnetic", "kind_of_order_is_decided_in_this_method": false}, "notes_on_the_results": {"notes": ["In 10²¹ V/m², Vzz comes out as −11.8 (asymmetry 0.03) at Eu1, −9.03 (asymmetry 0.64) at Eu2 and −16.9 (asymmetry 0.42) at Eu3. That isn't given as a value, since the f shell isn't half full, and this calculation can't be relied on for which of its orbitals are filled.", "By Löwdin's projections, Br1's p orbital along the axis of Vzz holds 1.76 electrons, and the two across it 1.87 each on average; Br2's p orbital along the axis of Vzz holds 1.83 electrons, and the two across it 1.79 each on average. These counts move charge from anions to cations, so they compare only between sites with like neighbours, and to about 0.03 electron. In our tests an imbalance of under 0.2 electron followed the gradient poorly.", "Where the asymmetry is near 1, Vzz's sign and axis say little.", "The remaining notes are on the crystal's structure and ground state.", "One compound that might be among its lowest competing phases, Eu₂O₂(SeO₃) (structure by analogy, space group Aem2, with 32 atoms in its primitive cell), went uncalculated, so the energy above the hull may be too low.", "Its Eu has a moment of about 6 μB, which marks it as trivalent, or nearly so. The real trivalent ion has no moment in its ground state, since its orbital moment, which is left out here, cancels its spin. r²SCAN also puts its one empty majority-spin 4f level at or just above the Fermi level, which closes any real gap or makes it far too narrow.", "The magnetic order is undecided, since the lowest states are too close to rank with confidence."]}, "run_times": {"this_property": ["r²SCAN single point with electric field gradients, 2 runs (20 atoms, spin-polarised): 1.9 min (288 k-points) and 3.7 min (540 k-points) on 16 vCPUs (AMD EPYC).", "r²SCAN single point (20 atoms, 324 k-points, spin-polarised): 3.0 min on 16 vCPUs (AMD EPYC).", "Together these used 2.3 vCPU-hours."]}}